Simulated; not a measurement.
{"formula": "Ba2Cu2RhO6", "space_group": "C2/m", "property": "electric field gradients and quadrupole couplings", "method": {"name": "r²SCAN+U (U = 3 eV on Cu)", "program": "dft", "known_error": "In our tests on 74 crystals, none a known magnet or with a U, 83 quadrupole couplings lay typically 10% from the measured ones, but small ones can be far off, and in four salts with nearly degenerate d orbitals Fe's Mössbauer splittings were mostly 1.6 to 3 times too large."}, "notes": ["The gradients are for atoms at rest. Vzz is the tensor's principal value of largest size. A coupling is the size of eQVzz/h, for the isotope's tabulated quadrupole moment Q (Stone, IAEA, INDC(NDS)-0833, 2021). A site's number counts its element's sites in the structure's order.", "The gradients are those of the magnetic state, whose order, uneven filling of the orbitals or slight distortion can give a site a gradient or an asymmetry that the structure's symmetry forbids. Where it makes a site's atoms differ, the largest is given. An NQR line leaves out the hyperfine field of that order, which would split it.", "The remaining notes are on the crystal's structure and ground state.", "r²SCAN+U can choose the wrong magnetic order, or give one to a crystal that really has none.", "Where Cu is beyond divalent, the gap and the moments can be false: r²SCAN with a U gave both to LaCuO₃, whose films are paramagnetic metals (Wang et al., arXiv:2504.07369, 2025).", "With a U, an order of the d orbitals can distort a crystal far more than it really does."], "caution": "Some of these results are doubtful; see the notes after them.", "values": {"sites": {"Ba": {"Vzz_1e21_V_per_m2": -2.69, "asymmetry": 0.47, "isotope": "137Ba", "quadrupole_coupling_size_MHz": 15.3, "highest_NQR_line_MHz": 7.95}, "Cu": {"Vzz_1e21_V_per_m2": 3.9, "asymmetry": 0.85, "Vzz_axis": "along c", "isotope": "63Cu", "quadrupole_coupling_size_MHz": 20.7, "highest_NQR_line_MHz": 11.6}, "Rh": {"Vzz_1e21_V_per_m2": 12.6, "asymmetry": 0.44}, "O1": {"Vzz_1e21_V_per_m2": 8.38, "asymmetry": 0.43, "isotope": "17O", "quadrupole_coupling_size_MHz": 5.19, "highest_NQR_line_MHz": 1.5}, "O2": {"Vzz_1e21_V_per_m2": 9.21, "asymmetry": 0.52, "isotope": "17O", "quadrupole_coupling_size_MHz": 5.7, "highest_NQR_line_MHz": 1.63}}}, "structure": {"cell": {"a": 10.13, "b": 5.735, "c": 6.166, "beta": 119.29}, "sites": [["Ba", "4i", 0.2171, 0, 0.6786], ["Cu", "4i", 0.4237, 0, 0.2364], ["Rh", "2a", 0, 0, 0], ["O", "4i", 0.2205, 0, 0.1368], ["O", "8j", 0.0359, 0.2342, 0.2666]], "relaxed_in": "r²SCAN+U (U = 3 eV on Cu)", "starting_structure": "a calculated one from the Alexandria database"}, "ground_state": {"method": "r²SCAN+U", "program": "dft", "energy_above_hull_meV_per_atom": 107, "magnetic_order": "ferromagnetic", "kind_of_order_is_decided_in_this_method": false}, "notes_on_the_results": {"notes": ["By Löwdin's projections, Cu's d orbitals hold 9.43 electrons, and dxy + dx²−y² − (dxz + dyz)/2 − dz² is −0.28, with z along the axis of Vzz. These counts move charge from anions to cations, so they compare only between sites with like neighbours, and to about 0.03 electron. A positive imbalance makes Vzz more positive, but uneven p orbitals, which aren't counted, often outweigh it.", "Where the asymmetry is near 1, Vzz's sign and axis say little.", "The remaining notes are on the crystal's structure and ground state.", "The crystal's relaxation moved far from the starting structure.", "The crystal's relaxation began in space group R-3m with 11 atoms in the primitive cell, and didn't keep that symmetry.", "The magnetic order is undecided, since the lowest states are too close to rank with confidence.", "The gap depends on the order: in r²SCAN+U and on the same k-points, another state, with opposed spins and no net moment, has a gap that is 0.16 eV wider.", "The electrons with a U may settle in several states, and this is the lowest that a search found in this cell.", "The crystal has moments on Rh, which has no U, and in our tests on such compounds so narrow a gap in r²SCAN+U was typically a seventh of HSE06's.", "The ground state leaves out spin–orbit coupling, which is strong on Rh, and can change or remove the moments, and with them the order and any gap."]}, "run_times": {"this_property": ["r²SCAN+U single point with electric field gradients (11 atoms, 288 k-points, spin-polarised): 27 s on 16 vCPUs (AMD EPYC).", "r²SCAN+U single point (11 atoms, 288 k-points, spin-polarised): 30 s on 16 vCPUs (AMD EPYC).", "Together these used 15 vCPU-minutes."]}}